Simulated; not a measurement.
{"material": "amorphous SiO₂/largely crystalline HfO₂ with an oxide layer of 75% Sm and 25% Al", "family": "dipole layers between amorphous silica and largely crystalline hafnia", "design": {"dopant": "Sm", "codopant": "Al", "share": 25}, "added_cations_1e14_per_cm2": {"Al": 1.81, "Sm": 5.44}, "method": "Learned potentials made this structure. NEP89 quenched the two films, and PET-MAD relaxed them, and then, with every mass set to 25 u, melted the middle of the stack at 5000 K, held it at 3200 K for 4.5 ps, cooled it to 1400 K in 9 ps and then to 100 K, and relaxed it. r²SCAN in our DFT code at 500 eV (PAW, Γ point, dipole correction) then relaxed it for up to 12 steps, towards 0.12 eV/Å. Atoms tagged 0 stayed where the potentials put them, and those tagged 2 moved as one body. The undoped stacks' and crystalline oxides' values were calculated beforehand in our DFT code, with the same PAW files. A threshold shift is the vacuum step of a blank, which is the same stack with a layer of HfO₂, less this stack's. The learned potential is poor for open 4f shells, so it melted Y in place of Sm, and only the DFT relaxation tells the two apart. There Sm is trivalent, with its 4f electrons held in the core, so their levels are left out of the gap.", "check_against_measurements": "This method missed its check: for six elements, differences between mean shifts were 0.32 V off, where 0.25 was allowed and predicting no change gives 0.44. That supports a large change's direction, and not its size. The other quantities are unchecked. Measured with Al alone, in other stacks: +40 mV for each 10¹⁴/cm² (Suarez-Segovia et al., IEEE Electron Device Letters), and +0.12 V for 0.56 nm of its oxide (Zheng et al., IEEE Transactions on Electron Devices, 2022). No measured shift was compared for Sm.", "limits": "There is no silicon channel, gate metal or fixed charge, and the layer was put at the interface by hand. The potentials have no explicit long-range electrostatics. PET-MAD's energies favour large dipoles more than r²SCAN's do, so it probably exaggerates differences between layers. The slab's free faces can set its gap. The melt's height is fixed by an assumed volume for each oxide, which the added thickness mostly repeats.", "note": "This is one small glass. Its step scatters from glass to glass by 0.6 to 1.2 V, depending on the layer, so only the mean of many is a prediction. A state's shares are as our DFT code divides it among the atoms, and another division would give other shares.", "caution": "Some of these results are doubtful; see the notes after them.", "zero_of_the_shifts": "The blank only adds HfO₂ to HfO₂, which should shift nothing, yet its vacuum step lies 0.26 ± 0.05 V from that of the stack with no layer, for an unknown cause. So the zero of these shifts is unsure by about that much, and those from the blank were mostly more negative than the measured ones.", "threshold_shift_of_all_cells_V": {"mean": -0.41, "standard_error": 0.08, "cells": 128, "mean_from_the_stack_with_no_layer": -0.145}, "r2SCAN": {"vacuum_step_hafnia_less_silica_eV": -2.359, "slab_gap_eV": 3.215, "highest_filled_state_shares": {"O": 0.95, "Si": 0.03, "Hf": 0.0, "Sm": 0.01, "Al": 0.0}, "lowest_empty_state_shares": {"O": 0.4, "Si": 0.0, "Hf": 0.6, "Sm": 0.0, "Al": 0.0}, "threshold_shift_V": 1.361, "largest_force_left_eV_per_angstrom": 0.251, "dopants": {"Al": {"effective_coordination_number": 4.34, "oxygen_bond_angstrom": 1.808, "share_of_its_oxygens_on_Si": 0.44, "share_of_its_oxygens_on_Hf": 0.44}, "Sm": {"effective_coordination_number": 5.37, "oxygen_bond_angstrom": 2.331, "share_of_its_oxygens_on_Si": 0.52, "share_of_its_oxygens_on_Hf": 0.59}}, "Si_O_Si_bridges": 40, "oxygens_on_one_Si": 16, "O_O_bonds": 0}, "structure_from_the_learned_potentials": {"cell_angstrom": [10.5, 10.5, 29.0], "elements": "O O Si Si Si Si O Si O O O Si O O O O O O O O Si Si Si Si O O O O O O O Si O O O O O O Si O Si O O O Si Si Si Si O O Si Si Si O O O Si O O O O O O Si Si Si O O O O O O Hf O O O Hf O Hf O O Hf Hf O Hf O O O O Hf O Hf Hf O O O O O O O O O O O O O O O O Hf O O Hf Hf O Hf O O O O Hf Hf Hf O Hf Hf Hf Hf O O O O O O Hf O O O O Hf Hf O O Hf Sm O Sm Sm O O O O Al O Al O Sm O O O Sm O Sm O", "tags": "01000011111001110101001001000010001001101101101111101111101100010011000011211122222122212221112211222121211111121222211212121221121122211211212111111111111111111111", "positions_angstrom": [[1.488, 1.186, 6.857], [3.56, 1.613, 9.5], [5.208, 3.607, 6.201], [2.001, 6.512, 8.422], [0.108, 1.765, 7.551], [2.524, 10.424, 6.631], [0.157, 1.778, 9.173], [8.731, 10.195, 12.361], [4.128, 3.32, 11.483], [2.932, 0.992, 11.905], [9.98, 0.702, 12.716], [10.142, 4.735, 7.851], [2.964, 9.984, 8.15], [9.216, 7.835, 10.205], [4.355, 9.783, 10.366], [0.736, 2.979, 13.789], [0.076, 7.246, 5.057], [9.189, 8.655, 12.707], [6.92, 10.474, 6.069], [6.237, 7.082, 13.701], [5.449, 0.636, 6.403], [6.545, 5.991, 6.342], [5.787, 3.51, 11.425], [3.738, 6.014, 6.066], [5.057, 3.62, 7.817], [6.401, 3.637, 9.918], [7.717, 6.801, 5.587], [5.443, 2.107, 5.724], [2.614, 6.814, 5.233], [1.752, 9.341, 5.699], [2.25, 7.189, 9.834], [5.653, 4.68, 8.881], [9.348, 0.839, 7.042], [1.266, 7.563, 7.426], [6.66, 8.164, 10.348], [9.539, 5.99, 7.031], [3.376, 6.123, 7.651], [2.182, 9.017, 11.681], [9.978, 2.308, 12.985], [9.103, 8.836, 6.172], [3.509, 9.97, 11.792], [8.345, 10.221, 10.78], [10.342, 3.314, 7.071], [9.736, 2.997, 11.541], [7.974, 1.366, 16.611], [9.23, 7.217, 5.986], [3.045, 2.274, 10.881], [0.211, 10.207, 16.671], [4.746, 5.574, 9.85], [9.634, 4.184, 9.337], [0.054, 3.078, 10.16], [4.172, 0.146, 9.028], [2.025, 7.44, 11.412], [6.845, 1.223, 15.495], [8.774, 2.668, 14.009], [8.718, 6.077, 12.344], [9.489, 7.358, 11.745], [7.96, 9.428, 8.266], [1.643, 3.172, 10.731], [7.493, 0.116, 13.334], [6.523, 4.466, 5.775], [3.907, 4.44, 5.638], [3.986, 0.092, 5.884], [7.969, 8.912, 9.838], [1.427, 7.761, 5.809], [8.323, 10.082, 6.84], [6.447, 2.3, 12.227], [6.078, 4.971, 12.129], [5.176, 6.732, 5.876], [1.083, 5.178, 8.462], [6.45, 5.825, 7.993], [5.37, 0.556, 8.023], [7.587, 1.6, 19.858], [7.555, 6.048, 18.128], [7.418, 4.341, 22.12], [9.186, 8.144, 19.731], [7.354, 5.496, 13.655], [8.992, 5.51, 20.203], [7.419, 8.122, 23.499], [0.424, 6.875, 21.918], [3.919, 4.347, 22.13], [5.669, 5.458, 22.404], [3.917, 8.125, 23.505], [3.782, 5.973, 18.267], [5.669, 0.214, 22.412], [0.419, 4.346, 22.13], [9.168, 1.576, 23.892], [6.872, 3.379, 19.042], [2.168, 1.581, 23.899], [3.918, 2.877, 23.523], [5.669, 1.578, 23.89], [0.658, 7.547, 19.856], [7.564, 7.11, 19.872], [0.762, 6.777, 18.053], [2.169, 9.273, 23.936], [2.169, 4.026, 23.943], [4.052, 2.007, 14.686], [0.314, 10.318, 18.278], [9.165, 4.021, 23.941], [0.422, 9.6, 22.12], [3.911, 1.628, 21.936], [10.411, 8.726, 16.156], [2.167, 6.831, 23.883], [3.701, 3.516, 19.463], [7.417, 1.623, 21.934], [10.251, 4.709, 17.189], [0.61, 6.119, 14.755], [5.622, 5.656, 20.235], [1.135, 2.596, 18.145], [3.462, 0.989, 16.223], [6.582, 8.247, 16.466], [3.907, 6.876, 21.919], [4.667, 3.783, 15.339], [0.421, 8.123, 23.504], [5.671, 9.269, 23.931], [2.169, 0.219, 22.417], [7.419, 9.596, 22.113], [2.427, 8.425, 19.825], [5.725, 8.161, 19.435], [3.917, 9.6, 22.12], [3.869, 1.59, 19.804], [0.418, 2.876, 23.524], [5.226, 4.482, 18.467], [9.17, 6.826, 23.871], [0.365, 1.333, 19.58], [9.169, 5.457, 22.403], [2.168, 5.463, 22.408], [3.942, 7.141, 19.861], [5.714, 0.718, 20.207], [5.672, 4.023, 23.942], [9.334, 2.782, 19.653], [2.15, 0.75, 20.327], [5.667, 6.829, 23.87], [0.42, 1.628, 21.937], [7.419, 2.874, 23.52], [2.021, 5.83, 20.277], [9.127, 0.398, 20.333], [9.167, 9.266, 23.929], [4.556, 9.923, 15.907], [8.726, 4.314, 18.529], [9.17, 0.213, 22.413], [8.276, 6.168, 15.508], [7.417, 6.87, 21.916], [10.173, 6.719, 16.24], [1.91, 4.756, 18.375], [4.505, 9.351, 12.869], [1.777, 5.018, 13.391], [0.073, 2.791, 15.987], [7.43, 0.651, 17.985], [6.478, 3.761, 14.414], [8.495, 2.872, 16.923], [4.459, 2.934, 17.128], [6.871, 6.544, 16.538], [9.445, 0.71, 16.179], [7.087, 2.03, 13.84], [2.916, 4.615, 15.106], [5.698, 9.689, 17.848], [1.449, 0.603, 16.015], [3.921, 0.49, 18.168], [3.067, 6.536, 12.25], [6.025, 9.217, 14.383], [5.67, 5.251, 16.565], [5.241, 6.934, 11.395], [0.565, 6.878, 11.865]]}, "structure_after_r2SCAN": {"cell_angstrom": [10.5, 10.5, 29.0], "elements": "O O Si Si Si Si O Si O O O Si O O O O O O O O Si Si Si Si O O O O O O O Si O O O O O O Si O Si O O O Si Si Si Si O O Si Si Si O O O Si O O O O O O Si Si Si O O O O O O Hf O O O Hf O Hf O O Hf Hf O Hf O O O O Hf O Hf Hf O O O O O O O O O O O O O O O O Hf O O Hf Hf O Hf O O O O Hf Hf Hf O Hf Hf Hf Hf O O O O O O Hf O O O O Hf Hf O O Hf Sm O Sm Sm O O O O Al O Al O Sm O O O Sm O Sm O", "tags": "01000011111001110101001001000010001001101101101111101111101100010011000011211122222122212221112211222121211111121222211212121221121122211211212111111111111111111111", "positions_angstrom": [[1.488, 1.186, 6.857], [3.563, 1.628, 9.474], [5.208, 3.607, 6.201], [2.001, 6.512, 8.422], [0.108, 1.765, 7.551], [2.524, 10.424, 6.631], [0.183, 1.781, 9.175], [8.736, 10.168, 12.337], [4.15, 3.325, 11.451], [2.856, 1.062, 11.873], [10.046, 0.59, 12.678], [10.142, 4.735, 7.851], [2.964, 9.984, 8.15], [9.149, 7.791, 10.19], [4.293, 9.802, 10.388], [0.833, 2.812, 13.765], [0.076, 7.246, 5.057], [9.109, 8.612, 12.7], [6.92, 10.474, 6.069], [6.233, 7.144, 13.666], [5.449, 0.636, 6.403], [6.545, 5.991, 6.342], [5.801, 3.531, 11.413], [3.738, 6.014, 6.066], [5.057, 3.62, 7.817], [6.436, 3.662, 9.918], [7.717, 6.801, 5.587], [5.443, 2.107, 5.724], [2.614, 6.814, 5.233], [1.752, 9.341, 5.699], [2.199, 7.24, 9.816], [5.653, 4.68, 8.881], [9.348, 0.839, 7.042], [1.266, 7.563, 7.426], [6.617, 8.27, 10.328], [9.539, 5.99, 7.031], [3.376, 6.123, 7.651], [2.027, 9.127, 11.613], [10.075, 2.181, 12.965], [9.103, 8.836, 6.172], [3.386, 10.028, 11.768], [8.395, 10.223, 10.755], [10.342, 3.314, 7.071], [9.79, 2.934, 11.559], [7.759, 1.282, 16.648], [9.23, 7.217, 5.986], [3.049, 2.315, 10.834], [0.002, 10.102, 16.671], [4.715, 5.542, 9.844], [9.636, 4.188, 9.352], [0.063, 3.08, 10.149], [4.172, 0.146, 9.028], [1.933, 7.543, 11.369], [6.702, 1.166, 15.447], [8.869, 2.526, 14.024], [8.723, 6.033, 12.368], [9.423, 7.335, 11.726], [7.96, 9.428, 8.266], [1.659, 3.244, 10.709], [7.519, 0.157, 13.296], [6.523, 4.466, 5.775], [3.907, 4.44, 5.638], [3.986, 0.092, 5.884], [7.96, 8.933, 9.82], [1.427, 7.761, 5.809], [8.323, 10.082, 6.84], [6.465, 2.333, 12.234], [6.075, 4.979, 12.14], [5.176, 6.732, 5.876], [1.083, 5.178, 8.462], [6.45, 5.825, 7.993], [5.37, 0.556, 8.023], [7.267, 1.53, 19.923], [7.37, 6.047, 18.189], [7.099, 4.271, 22.201], [8.944, 8.056, 19.857], [7.299, 5.541, 13.64], [8.654, 5.402, 20.308], [7.1, 8.052, 23.58], [0.104, 6.806, 21.998], [3.599, 4.277, 22.21], [5.35, 5.388, 22.484], [3.597, 8.055, 23.586], [3.54, 5.948, 18.307], [5.35, 0.144, 22.492], [0.099, 4.276, 22.21], [8.849, 1.506, 23.972], [6.536, 3.286, 19.046], [1.848, 1.511, 23.98], [3.599, 2.807, 23.604], [5.349, 1.508, 23.97], [0.418, 7.461, 19.928], [7.314, 7.041, 19.952], [0.529, 6.728, 18.115], [1.849, 9.204, 24.017], [1.849, 3.956, 24.023], [3.968, 2.004, 14.689], [0.063, 10.169, 18.294], [8.846, 3.952, 24.022], [0.102, 9.53, 22.2], [3.592, 1.558, 22.017], [10.323, 8.597, 16.119], [1.848, 6.761, 23.963], [3.478, 3.414, 19.559], [7.098, 1.554, 22.015], [9.934, 4.66, 17.374], [0.601, 5.474, 15.1], [5.309, 5.559, 20.306], [0.819, 2.446, 18.235], [3.2, 1.046, 16.188], [6.34, 8.185, 16.502], [3.587, 6.806, 22.0], [4.691, 3.777, 15.217], [0.101, 8.054, 23.585], [5.351, 9.199, 24.012], [1.849, 0.149, 22.498], [7.099, 9.526, 22.194], [2.181, 8.342, 19.89], [5.457, 8.072, 19.569], [3.598, 9.531, 22.2], [3.547, 1.51, 19.896], [0.099, 2.806, 23.604], [4.916, 4.429, 18.448], [8.85, 6.756, 23.952], [0.047, 1.186, 19.601], [8.849, 5.387, 22.484], [1.849, 5.394, 22.489], [3.704, 7.05, 19.945], [5.392, 0.619, 20.281], [5.352, 3.953, 24.023], [9.014, 2.674, 19.696], [1.826, 0.648, 20.395], [5.347, 6.759, 23.95], [0.101, 1.558, 22.017], [7.099, 2.804, 23.6], [1.732, 5.754, 20.367], [8.787, 0.308, 20.397], [8.848, 9.197, 24.01], [4.286, 9.962, 15.937], [8.394, 4.228, 18.607], [8.851, 0.143, 22.493], [8.172, 6.172, 15.556], [7.098, 6.8, 21.996], [10.074, 6.56, 16.292], [1.658, 4.607, 18.443], [4.334, 9.407, 12.883], [1.754, 4.948, 13.181], [-0.165, 2.842, 15.93], [7.147, 0.621, 18.02], [6.592, 3.736, 14.452], [8.231, 2.801, 16.946], [3.83, 3.226, 17.032], [6.737, 6.508, 16.581], [9.198, 0.574, 16.247], [7.144, 2.005, 13.812], [3.478, 4.931, 14.377], [5.381, 9.636, 17.922], [1.207, 0.55, 16.03], [3.686, 0.671, 18.134], [2.984, 6.684, 12.208], [5.907, 9.311, 14.41], [5.59, 5.161, 16.609], [5.164, 7.012, 11.397], [0.51, 6.911, 11.862]]}, "notes_on_the_results": {"known_limit": "Where our DFT code holds a lanthanide's 4f shell in the core, it uses pslibrary's PAW files with an added f projector. That projector was set by agreement with VASP, so a repeat in VASP isn't wholly independent. "}, "run_times": ["melt and quench of 2 cells with the learned potential PET-MAD, 64 runs (164 atoms): 2,030 to 4,439 s each on 4 vCPUs (AMD EPYC, Intel Xeon).", "r²SCAN relaxation in our DFT code, 128 runs (164 atoms): 111 to 1,265 s each on 16 vCPUs (AMD EPYC, Intel Xeon).", "HSE06 single point in our DFT code, 4 runs (164 atoms): 467 to 897 s each on 16 vCPUs (AMD EPYC, Intel Xeon)."]}